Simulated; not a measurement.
{"step": "Al(C2H5)2(dmap)* → Al(C2H5)(dmap)* + C2H5*", "abbreviations": {"dmap": "1-dimethylamino-2-propoxide, C5H12NO"}, "face": "NiAl(110)", "about": "Part of a network of reactions for the thermal atomic layer deposition of NiAl on itself. The slab was cut from the crystal at rev-vdW-DF2's lattice (a = 2.881 Å), and is 6.2 Å thick, with its lowest 50% of atoms held and Al and Ni outermost. In rev-vdW-DF2 it had the lowest surface energy of 8 endings of 5 low-index faces that aren't polar, each in its smallest cell, at chemical potentials midway between those of the film's equilibria with its two neighbouring solids. In rev-vdW-DF2's tests of this slab with Cl, CO and an adatom, a finer k-mesh than the energies' moved an energy of adsorption by up to 0.02 eV (1.2%), a wider cell (where the site was the same) by 0.01 eV (1.1%), and more held layers by 0.04 eV (2.9%), where the percentages are of those energies' mean size.", "method": "Plane-wave PAW DFT in our DFT code. rev-vdW-DF2 made the structures and vibrations, from starts that learned potentials proposed, and r²SCAN+rVV10, optB88-vdW and RPBE are single points on those structures. optB88-vdW is close kin to rev-vdW-DF2, so their agreement shows little, and RPBE has no dispersion, so it binds large fragments too weakly. A star marks what is adsorbed. Each fragment is alone in its cell on a clean face, where a film that grows is crowded and rough. Energies are electronic, with no zero-point energy unless they say so. The slab is Al56Ni56, with its lowest 56 atoms held, in a cell of 1.64 nm² by 25 Å, with a dipole correction. Its k-mesh is 2×2 shifted for structures and 3×3 for energies, which are extrapolated from a Gaussian smearing of 0.2 eV. Each energy had a search for lower electronic states. rev-vdW-DF2's also tested for a magnet, and the other methods have spin only where it found one. Wavenumbers are with the slab held still, so by the reduced mass the stretch of a bond to one of its atoms is too low, by up to about half where that atom is much the lighter. Reactants and products are each at their lowest found, and apart, from runs that aren't among those timed here. Free molecules and solids were relaxed in rev-vdW-DF2 too, in cells and meshes of their own, and each method has one cutoff for them and the slab. Atoms count as bonded within 1.22 times the sum of their covalent radii plus 0.1 Å, and hollows of different stacking aren't told apart.", "search": "The learned potential PET-MAD began 18 scans and 40 guesses with the bonds half made, and refined the lowest, which it also tried at 24 other places. Another learned potential climbed from 32 copies of the lowest tops. A second search began from a low pose of Al(C2H5)2(dmap)* that DFT had relaxed. DFT tried 6 of the lowest paths, and a lower one may exist. Moves between sites and conformers are taken to be faster than the step. One calculator jumped between all these structures, which is the likely cause of any warning on its trajectory's energy.", "known_errors": ["Against 15 barriers of small molecules on Ru, Rh, Ir and NiAl, derived from measurements (three are those of functionals that match molecular beams, one of them RPBE), the mean absolute error was 0.41 eV (46% of the mean size) in rev-vdW-DF2, 0.50 (55%) in r²SCAN+rVV10, 0.35 (39%) in optB88-vdW and 0.16 (18%) in RPBE. On average rev-vdW-DF2 put the 7 from the gas 0.56 eV (77%) too low, the 5 splittings on the surface 0.29 eV (31%) too low and the 3 recombinations 0.28 eV (22%) too high. In rev-vdW-DF2, 29 differences between them of over 0.2 eV (0.87 on average) were 58% off, and 86% had the right sign. So rev-vdW-DF2 missed our pass mark (0.2 eV and 25%, with differences under 50% off and 85% right in sign). RPBE met it. Trends between faces are barely tested. No measured case had a halogen, a precursor or a large ligand, or was on Mo or a silicide.", "In all 26 whole reactions that were checked against tabulated enthalpies (of metal halides, carbonyls and RuO₄), all four methods put the way from the gaseous precursor to the film too far uphill, by a mean 1.6 to 1.9 eV a molecule (47% to 57% of the mean size). Their spread doesn't show this error, and how it's shared among the steps is unknown.", "A random 162 steps were searched again on PET-MAD alone, about three times as hard and from another seed. In rev-vdW-DF2 its top was over 0.1 eV lower (about 14% of a typical barrier) in 24, and that much higher in 11. Only 10 of the lower ones were converged saddles that lead to the products, and those were at most 0.5 eV lower.", "As a test of the program alone, VASP made r²SCAN+rVV10 single points on the same structures for 1099 steps of smaller fragments without spin. Its barriers differed from our DFT code's by a mean 0.004 eV (0.6% of their mean size), and by at most 0.03."], "outcome": "The top is a saddle that was converged on DFT's forces, with a negative curvature along its mode. DFT relaxations from its two sides gave the structures before and after it. Those could stop at 0.05 eV/Å, so either may be a shelf and no true minimum.", "top_above_the_reactants_eV": {"rev-vdW-DF2": 0.31, "r²SCAN+rVV10": 0.29, "optB88-vdW": 0.34, "RPBE": 0.35, "range": "0.06 eV, 19% of their mean size (0.05 eV without RPBE)"}, "top_above_the_free_molecule_eV": {"rev-vdW-DF2": -1.4, "r²SCAN+rVV10": -1.56, "optB88-vdW": -1.51, "RPBE": 0.61, "range": "2.17 eV, 171% of their mean size (0.16 eV without RPBE)", "signs": "differ, but only by RPBE's"}, "reaction_energy_eV": {"rev-vdW-DF2": -0.03, "r²SCAN+rVV10": -0.05, "optB88-vdW": 0.01, "RPBE": -0.38, "range": "0.39 eV, 332% of their mean size (0.06 eV without RPBE)", "signs": "too near zero to tell"}, "rates": {"about": "By transition-state theory, at kT/h over the highest in free energy of the top and the two sides, with no tunnelling, diffusion or count of equivalent paths. Where two fragments meet, a constant is per site, and is to be multiplied by both coverages. The adsorbate's atoms vibrate harmonically on a rigid slab, with imaginary modes and those under 50 cm⁻¹ raised to that, which understates the entropy of what is loosely bound.", "°C": [200, 300, 400], "forward": {"rev-vdW-DF2_zero_point_change_to_the_top_eV": 0.0, "rev-vdW-DF2_prefactor_over_the_top_at_300_°C_per_s": "4.2e+12", "log10_rate_constant_per_s": {"rev-vdW-DF2": [9.3, 9.9, 10.3], "r²SCAN+rVV10": [9.5, 10.1, 10.4], "optB88-vdW": [9.0, 9.6, 10.1], "RPBE": [8.9, 9.5, 10.0], "range": [0.6, 0.6, 0.4], "range_without_RPBE": [0.5, 0.5, 0.3]}}, "backward": {"rev-vdW-DF2_zero_point_change_to_the_top_eV": -0.01, "rev-vdW-DF2_prefactor_over_the_top_at_300_°C_per_s": "9.3e+11", "log10_rate_constant_per_s": {"rev-vdW-DF2": [8.5, 9.1, 9.5], "r²SCAN+rVV10": [8.5, 9.1, 9.5], "optB88-vdW": [8.6, 9.2, 9.6], "RPBE": [4.4, 5.7, 6.6], "range": [4.2, 3.5, 3.0], "range_without_RPBE": [0.1, 0.1, 0.1]}}, "from_the_gas": {"about": "Of an ideal gas that is trapped at every collision, and then either leaves or takes this step, on 15 sites a nm².", "collisions_per_site_and_s_at_10_Pa": [5900.0, 5400.0, 4900.0], "log10_chance_per_collision": {"rev-vdW-DF2": [0.0, 0.0, 0.0], "r²SCAN+rVV10": [0.0, 0.0, 0.0], "optB88-vdW": [0.0, 0.0, 0.0], "RPBE": [-13.6, -12.3, -11.4], "range": [13.6, 12.3, 11.4], "range_without_RPBE": [0.0, 0.0, 0.0]}}}, "in_rev-vdW-DF2": {"apart": {"Al(C2H5)2(dmap)*": "Al to 1 Al and 1 Ni; O to 1 Al; N to 1 Al", "Al(C2H5)(dmap)*": "Al to 2 Al and 1 Ni; O to 1 Al", "C2H5*": "C to 1 Al"}, "along_the_path": {"before": {"eV_against_the_top_on_the_structures_mesh": -0.29, "parting_Al1–C2_Å": 2.01, "bonded": "Al to 1 Al and 1 Ni; O to 1 Al; N to 1 Al"}, "top": {"eV_against_the_top_on_the_structures_mesh": 0.0, "parting_Al1–C2_Å": 2.76, "bonded": "Al to 2 Al and 1 Ni; C to 1 Al; O to 1 Al; N to 1 Al"}, "after": {"eV_against_the_top_on_the_structures_mesh": -0.1, "parting_Al1–C2_Å": 3.75, "bonded": "Al to 2 Al and 2 Ni; C to 1 Al; O to 1 Al; N to 1 Al"}}, "at_the_top": {"bonds_to_the_slab_Å": {"Al1–Ni(s)": [2.27], "Al1–Al(s)": [2.83, 3.02], "C2–Al(s)": [2.1], "O22–Al(s)": [1.95], "N26–Al(s)": [2.25]}, "own_bonds_Å": {"C2–C5": 1.53, "Al1–C9": 1.98, "C9–C12": 1.54, "C16–C20": 1.53, "Al1–O22": 1.85, "C20–O22": 1.45, "C20–C23": 1.52, "C23–N26": 1.49, "N26–C27": 1.48, "N26–C31": 1.48}, "bader_charge_e": -0.4, "bader_charges_e": {"Al1": 2.07, "C2": -0.6, "C5": 0.02, "C9": -0.66, "C12": 0.03, "C16": 0.01, "C20": 0.47, "O22": -1.44, "C23": 0.28, "N26": -1.08, "C27": 0.28, "C31": 0.29}, "work_function_eV": {"clean": 4.87, "with_it": 3.76}, "d_band_centre_of_the_bonded_atoms_when_clean_eV": -1.54, "largest_move_of_a_slab_atom_Å": 0.32, "wavenumbers_cm-1": "64i 44 51 67 70 73 87 110 130 133 146 162 184 204 208 211 216 223 245 248 281 287 309 323 336 358 386 412 443 481 518 564 571 596 626 805 839 861 897 899 917 931 933 976 984 985 1009 1027 1071 1077 1124 1148 1157 1169 1171 1181 1211 1220 1279 1301 1348 1354 1358 1364 1368 1381 1392 1397 1402 1414 1419 1424 1426 1435 1437 1439 1443 1447 1450 1453 2854 2870 2897 2898 2904 2906 2911 2915 2929 2932 2940 2943 2949 2962 2969 2976 2979 2999 3005 3012 3036 3049", "structure_Å": "Al1 0.00 0.00 1.99; C2 -2.73 0.20 2.40; H3 -1.85 0.46 3.03; H4 -3.41 1.05 2.59; C5 -3.31 -1.10 2.95; H6 -4.34 -1.27 2.58; H7 -2.72 -1.98 2.67; H8 -3.38 -1.07 4.06; C9 0.42 -0.88 3.71; H10 -0.34 -1.66 3.86; H11 0.29 -0.17 4.55; C12 1.83 -1.50 3.76; H13 2.62 -0.75 3.64; H14 1.97 -2.25 2.97; H15 2.01 -2.02 4.72; C16 -1.38 3.15 3.60; H17 -1.97 2.30 3.98; H18 -1.89 3.57 2.72; H19 -1.34 3.91 4.39; C20 0.04 2.72 3.22; H21 0.47 2.12 4.04; O22 0.05 1.85 2.05; C23 0.88 3.97 3.02; H24 0.37 4.66 2.32; H25 0.91 4.47 4.01; N26 2.27 3.80 2.52; C27 3.02 5.01 2.94; H28 2.55 5.91 2.50; H29 3.02 5.09 4.04; H30 4.06 4.95 2.59; C31 2.95 2.63 3.11; H32 2.48 1.70 2.76; H33 3.99 2.62 2.77; H34 2.92 2.67 4.22; Al(s) -2.49 0.34 0.32; Al(s) -0.13 2.14 0.13; Ni(s) -0.09 -0.47 -0.23; Al(s) 2.27 3.73 0.27"}}, "notes": ["Whatever has over nine atoms other than H is in a wider cell than the rest. Each energy is taken against its own cell's clean slab.", "In RPBE the reactant lies above the free molecule at this structure, so that method's rates here mean little.", "No barrier was sought between the gas and its adsorbed state."], "run_times": ["a search for a fragment's poses with the learned potential PET-MAD (146 atoms): 1,700 s on 16 vCPUs (Intel Xeon).", "a search for a step's saddles with the learned potential PET-MAD, 2 runs (146 atoms): 2,015 to 2,093 s each on 16 vCPUs (AMD EPYC).", "rev-vdW-DF2 search for a saddle and its ends in our DFT code, with the learned potential PET-MAD choosing the steps, 3 runs (146 atoms): 738 to 2,373 s each on 16 vCPUs (AMD EPYC, Intel Xeon).", "rev-vdW-DF2 relaxation of a slab in our DFT code (112 atoms): 39 s on 16 vCPUs (AMD EPYC).", "rev-vdW-DF2 single point on a slab in our DFT code, with a search for lower electronic states, 3 runs (112 to 146 atoms): 30 to 453 s each on 16 vCPUs (AMD EPYC).", "r²SCAN+rVV10 single point on a slab in our DFT code, with a search for lower electronic states, 2 runs (112 to 146 atoms): 181 to 967 s each on 16 vCPUs (AMD EPYC, Intel Xeon).", "optB88-vdW single point on a slab in our DFT code, with a search for lower electronic states, 2 runs (112 to 146 atoms): 49 to 143 s each on 16 vCPUs (AMD EPYC, Intel Xeon).", "RPBE single point on a slab in our DFT code, with a search for lower electronic states, 2 runs (112 to 146 atoms): 39 to 221 s each on 16 vCPUs (AMD EPYC, Intel Xeon).", "searches for saddles and their ends with a learned potential, and not DFT (146 atoms): 12 s on one shared H100.", "rev-vdW-DF2 force constants of an adsorbate by finite differences in our DFT code, 6 runs (146 atoms): 862 to 1,317 s each on 16 vCPUs (AMD EPYC, Intel Xeon)."]}